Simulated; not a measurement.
{"formula": "SrMgSi", "space_group": "Pnma", "property": "Seebeck coefficient against doping and temperature", "of": {"carriers": "holes"}, "method": {"name": "Boltzmann equation at a constant relaxation time, on r²SCAN's bands with spin–orbit coupling", "program": "The DFT code and BoltzTraP2 26.3.1", "known_error": "In our tests on 18 doped crystals with gaps under 1 eV in r²SCAN, it missed 76 measured coefficients by 24 μV/K in the median, and nine in ten by under 100. Our checks add no k-points between the lines that a note describes, so a value can occasionally be off by several times what they show, above all where many bands cross near an edge, as in a supercell."}, "notes": ["The undoped values hang on the gap, and the coefficient above all on the assumption that electrons and holes have the same relaxation time.", "Each mass is that of one parabolic band with as many holes and the same conductivity or Seebeck coefficient. Those are of the holes alone, and count the undoped crystal's own among them.", "The values without an axis are for grains of all orientations side by side.", "While one sign of carrier conducts, the coefficient depends on how the relaxation time changes with energy, and not on its length. The second set of values has scattering in proportion to the density of states, which in doped crystals missed measurements by more, nearly always falling short, and sometimes had the wrong sign.", "Doping only moves the Fermi level in the static crystal's bands, which is crude at 10²¹ per cm³. Phonon drag and polarons are left out, and whether the crystal can be so doped or so heated isn't calculated.", "The remaining notes are on the crystal's structure and ground state.", "A real form can lie above another if it is made at high pressure or temperature. DFT can also misrank two forms, as r²SCAN puts rutile above anatase, and hcp Co above bcc."], "caution": "Some of these results are doubtful; see the notes after them.", "structure": {"cell": {"a": 7.82, "b": 4.597, "c": 8.476}, "sites": [["Sr", "4c", 0.0139, 0.25, 0.1843], ["Mg", "4c", 0.1427, 0.25, 0.5646], ["Si", "4c", 0.2824, 0.25, 0.8923]], "relaxed_in": "r²SCAN", "starting_structure": "a calculated one from the Materials Project"}, "values": {"net_doping_per_cm3": [1e+18, 1e+19, 1e+20, 1e+21], "seebeck_coefficient_microvolt_per_K": {"300 K": [416, 258, 116, 36], "600 K": [-39, 213, 197, 70], "900 K": [-45, 14, 212, 99]}, "seebeck_coefficient_with_scattering_by_density_of_states_microvolt_per_K": {"300 K": [327, 178, 59, 12], "600 K": [-135, 70, 119, 25], "900 K": [-88, -58, 111, 40]}, "seebeck_coefficient_by_axis_microvolt_per_K": {"a": {"300 K": [413, 231, 91, 36], "600 K": [142, 271, 172, 64], "900 K": [49, 102, 208, 87]}, "b": {"300 K": [388, 279, 129, 37], "600 K": [-182, 101, 205, 75], "900 K": [-143, -93, 191, 110]}, "c": {"300 K": [454, 279, 130, 36], "600 K": [149, 309, 210, 69], "900 K": [93, 147, 240, 96]}}, "conductivity_over_relaxation_time_1e18_per_ohm_m_s": {"300 K": [0.062, 0.57, 4.9, 39], "600 K": [0.54, 0.69, 4.7, 38], "900 K": [2.2, 2.2, 4.7, 35]}, "conductivity_over_relaxation_time_by_axis_1e18_per_ohm_m_s": {"a": {"300 K": [0.081, 0.74, 4.9, 29], "600 K": [0.35, 0.62, 4.2, 28], "900 K": [1.4, 1.5, 3.9, 26]}, "b": {"300 K": [0.056, 0.5, 5.1, 44], "600 K": [0.9, 0.85, 5.0, 43], "900 K": [3.7, 3.4, 5.4, 41]}, "c": {"300 K": [0.05, 0.49, 4.8, 44], "600 K": [0.35, 0.6, 4.8, 42], "900 K": [1.6, 1.7, 4.8, 39]}}, "undoped_seebeck_coefficient_microvolt_per_K": {"300 K": -97, "600 K": -77, "900 K": -52}, "undoped_seebeck_coefficient_with_scattering_by_density_of_states_microvolt_per_K": {"300 K": -190, "600 K": -156, "900 K": -91}, "undoped_seebeck_coefficient_by_axis_microvolt_per_K": {"a": {"300 K": 283, "600 K": 108, "900 K": 42}, "b": {"300 K": -341, "600 K": -209, "900 K": -148}, "c": {"300 K": 163, "600 K": 110, "900 K": 86}}, "undoped_conductivity_over_relaxation_time_1e18_per_ohm_m_s": {"300 K": 0.02, "600 K": 0.55, "900 K": 2.2}, "undoped_conductivity_over_relaxation_time_by_axis_1e18_per_ohm_m_s": {"a": {"300 K": 0.014, "600 K": 0.34, "900 K": 1.4}, "b": {"300 K": 0.034, "600 K": 0.96, "900 K": 3.7}, "c": {"300 K": 0.011, "600 K": 0.34, "900 K": 1.6}}, "undoped_carriers_of_each_sign_per_cm3": {"300 K": 1.3e+17, "600 K": 4.3e+18, "900 K": 2.2e+19}, "fermi_level_below_the_valence_band_top_eV": {"300 K": [-0.07, 0.0, 0.09, 0.32], "600 K": [-0.12, -0.07, 0.06, 0.31], "900 K": [-0.12, -0.11, 0.01, 0.29]}, "conductivity_mass_in_electron_masses": {"300 K": [0.47, 0.49, 0.57, 0.72], "600 K": [0.57, 0.57, 0.61, 0.75], "900 K": [0.64, 0.64, 0.66, 0.8]}, "seebeck_mass_in_electron_masses": {"300 K": [0.7, 0.73, 0.94, 1.2], "600 K": [0.93, 0.94, 1.0, 1.2], "900 K": [1.1, 1.1, 1.1, 1.2]}, "highest_power_factor_over_relaxation_time_1e10_W_per_m_K2_s": {"300 K": 7.1, "600 K": 22, "900 K": 38}, "doping_at_that_power_factor_per_cm3": {"300 K": 3e+20, "600 K": 4e+20, "900 K": 5e+20}, "seebeck_coefficient_at_that_power_factor_microvolt_per_K": {"300 K": 78, "600 K": 118, "900 K": 135}, "with_a_coefficient_of_at_least_100_microvolt_per_K": {"highest_power_factor_over_relaxation_time_1e10_W_per_m_K2_s": {"300 K": 6.9}, "doping_at_that_power_factor_per_cm3": {"300 K": 1e+20}, "seebeck_coefficient_at_that_power_factor_microvolt_per_K": {"300 K": 101}}, "gap_of_these_bands_eV": 0.24}, "ground_state": {"method": "r²SCAN", "program": "dft", "energy_above_hull_meV_per_atom": 12, "magnetic_order": "none"}, "notes_on_the_results": {"notes": ["The undoped crystal's own electrons and holes change the coefficient by 10 μV/K or more up to 10¹⁸ per cm³ at 300 K, up to 10¹⁹ at 600 K and up to 10²⁰ at 900 K, and the second set's often at heavier doping and lower temperature too. Those values, of which some even have their sign reversed, hang on the gap, and on giving electrons and holes the same relaxation time. r²SCAN usually makes a gap too narrow. HSE06 gives these bands a gap of 0.35 eV.", "The bands have a gap of 0.24 eV, against a gap of 0.24 eV without spin–orbit coupling.", "Within 0.3 eV of their top, the valence bands have maxima at a point near k = (0, 0.06, 0) (2 valleys), at Γ (one valley, 0.05 eV lower) and at Γ (one valley, 0.15 eV lower). Here k is in the reciprocal axes of the conventional cell. Valleys with a barrier of under 15 meV between them count as one. Where two bands cross, the interpolation can make the crossing look like a valley.", "The sums count the calculated bands' states within 1.2 eV of the band edges, with BoltzTraP2's limit on the Fermi function's argument (fd._FD_XMAX) set to 60. For the second set, our script finds the mean squared velocity at each energy in bins of 0.005 meV, on up to eight randomly shifted k-meshes.", "BoltzTraP2 interpolated the bands from 516 k-points that symmetry leaves distinct, and misses further points near the edges by about 2 meV. The crystal's lattice planes lie up to 8.5 Å apart, so each k-point near a band edge was put on a line of 16 across the zone, at right angles to those planes. As a check, the sums were repeated with lines of half as many, and with a Fourier series that is smoother from one line to the next, and on a coarser mesh of the interpolated bands, each time with other random shifts. That changes the given tables of Seebeck coefficients and conductivities by 5% or less, with a coefficient's size taken as at least 86 μV/K and at most 500.", "The highest power factor is sought among the dopings of 10¹⁷ to 10²¹ per cm³ that give the coefficient the carriers' own sign, and leave the Fermi level within 0.5 eV of the gap. At 300 K its coefficient is under 100 μV/K in size, so the carriers' own conduction of heat would leave a poor thermoelectric.", "The remaining notes are on the crystal's structure and ground state.", "The crystal lies 12 meV per atom above another structure of this formula, one built by analogy with a form of BaMgSi, in space group P4/nmm.", "In r²SCAN, a gap as narrow as this crystal's is often half the real one, or less."]}, "run_times": {"this_property": ["r²SCAN+SOC single point with band energies, 6 runs (12 atoms, 60 k-points): from 14 s (bands at 7 k-points) to 50 s (bands at 160 k-points) on 16 vCPUs, summing to 3.1 min.", "BoltzTraP2, band interpolation and Boltzmann transport, 4 runs (12 atoms, 10 bands): from 22 s to 49 s (both of those: 516 irreducible k-points) on 4 vCPUs (AMD EPYC), summing to 2.0 min.", "BoltzTraP2, band interpolation and search for valleys (12 atoms, 10 bands, 202 irreducible k-points): 6 s on 4 vCPUs (AMD EPYC).", "Together these used 58 vCPU-minutes."]}}